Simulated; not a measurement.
{"formula": "Lu2O3", "space_group": "Ia-3", "property": "relaxed structure and ground state", "method": {"name": "vdW-DF2", "program": "VASP 6.6.1", "in_general": "The crystal is relaxed with density functional theory in VASP, a plane-wave PAW code, using vdW-DF2, a nonlocal van der Waals functional, with spin. DFT starts from a learned potential's guess (PET-MAD or PET-OMat) where that lies near the starting structure, and from the starting structure too where the guess goes far. A few collinear magnetic orders are tried wherever a moment survives, and the relaxation keeps the starting symmetry unless such an order lowers it. All this is at 0 K, for perfectly ordered crystals, without zero-point energy, spin–orbit coupling or a Hubbard U. VASP gives the energies, forces and stresses, and our own optimiser moves the atoms and the cell, with the stress corrected for the finite cutoff."}, "structure": {"cell": {"a": 10.618}, "sites": [["Lu", "8a", 0, 0, 0], ["Lu", "24d", 0.282, 0, 0.25], ["O", "48e", 0.0976, 0.1419, 0.6297]], "relaxed_in": "vdW-DF2", "starting_structure": "a published one from the Crystallography Open Database, whose coordinates are uncertain", "before_relaxation": {"space_group": "Ia-3", "cell": {"a": 10.396}, "sites": [["Lu", "8a", 0, 0, 0], ["Lu", "24d", 0.28, 0, 0.25], ["O", "48e", 0.105, 0.135, 0.63]]}}, "values": {"volume_Å3_per_atom": 14.97, "density_g_per_cm3": 8.83, "formation_energy_eV_per_atom": -3.883, "band_gap_eV": 3.47, "least_direct_gap_eV": 3.47, "magnetic_order": "none"}, "measured": ["Measured at an unlisted temperature: a = 10.396 Å (Bommer, Zeitschrift für anorganische und allgemeine Chemie 241, 273, 1939; COD 1537844). Cells that old were often given in kX units, and so may be 0.2% too short. The relaxed volume is 6.5% larger. Only the cell is compared, since that entry's coordinates are uncertain."], "notes_on_the_results": {"notes": ["Relaxed Lu₂O₃: space group Ia-3, 40 atoms in the primitive cell, 14.97 Å³ per atom, 8.83 g/cm³", "Neighbours: Lu1 has 6 O at 2.29 Å [LuO₆ octahedron, angles 80 to 100°]. Lu2 has 6 O (2 at 2.24, 2 at 2.27 and 2 at 2.35 Å). O has 4 Lu at 2.24 to 2.35 Å. The shortest Lu–Lu distance is 3.52 Å.", "Formation energy: −3.883 eV per atom, from hcp Lu (space group P6_3/mmc) and O₂ molecules.", "Magnetism: no moments survive from a start with parallel spins.", "Band gap (vdW-DF2): 3.47 eV, direct, at Γ."]}, "run_times": {"this_calculation": ["The learned potential PET-MAD, first guess at the structure, which DFT may not use (40 atoms): 10 s on 4 vCPUs (Intel Xeon).", "VASP, vdW-DF2 single point, 2 runs (40 atoms): 4.4 min (2×2×2 k-mesh, spin-polarised, light settings) and 8.3 min (32 k-points) on 32 vCPUs (AMD EPYC).", "The learned potential PET-OMat, finite-difference Hessian to precondition DFT's relaxation (40 atoms): 9 s on 4 vCPUs (Intel Xeon).", "VASP, vdW-DF2 relaxation (40 atoms, 2×2×2 k-mesh, 5 steps): 14 min on 32 vCPUs (AMD EPYC).", "VASP, vdW-DF2 single point with band energies (40 atoms, 3×3×3 k-mesh, bands at 27 k-points): 15 min on 32 vCPUs (AMD EPYC).", "Together these used 22 vCPU-hours."]}}